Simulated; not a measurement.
{"formula": "NbSe2", "space_group": "P6_3/mmc", "property": "plasma frequency and Fermi velocity", "method": {"name": "r²SCAN+rVV10", "program": "The DFT code and BoltzTraP2 26.3.1", "known_error": "In our tests on 28 metals, its plasma frequencies missed the measured ones by 13% in the median and were mostly too high, most of all in the magnets Fe and FeSn, at 1.7 and 2.6 times the measured."}, "notes": ["BoltzTraP2 interpolated the bands from 350 irreducible k-points. The sums over the Fermi surface are at 300 K, without spin–orbit coupling. The plasma frequency is Drude's, unscreened. All electrons are taken to have one mean free path λ, which isn't calculated. Correlations that make electrons heavier are left out.", "These are the figures of the magnetic order that is given, and can change much with that order.", "The remaining notes are on the crystal's structure and ground state.", "r²SCAN+rVV10 can give a metal moments that are too large, or that the real one lacks, and can choose the wrong order."], "caution": "The crystal's structure or ground state is in some doubt; see the notes after the results.", "structure": {"cell": {"a": 3.475, "c": 12.811}, "sites": [["Nb", "2b", 0, 0, 0.25], ["Se", "4f", "1/3", "2/3", 0.12]], "relaxed_in": "r²SCAN+rVV10", "starting_structure": "a measured one from the Crystallography Open Database"}, "values": {"plasma_frequency_eV": 1.58, "rms_fermi_velocity_1e5_m_per_s": 2.59, "resistivity_times_mean_free_path_1e-16_ohm_m2": 58.2, "lowest_plasma_frequency_eV": 1.46, "highest_plasma_frequency_eV": 1.64, "resistivity_times_mean_free_path_along_best_axis_1e-16_ohm_m2": 55.9, "resistivity_times_mean_free_path_along_worst_axis_1e-16_ohm_m2": 63.4, "spin_polarisation_of_current_percent": 20}, "measured": ["The measured plasma energy is 1.21 eV, along c, from the integrated optical conductivity, on a single crystal (Dordevic et al., Physical Review B, 2001).", "The measured plasma energy is 2.71 eV, in the basal plane, from the integrated optical conductivity, on a single crystal (Dordevic et al., Physical Review B, 2001)."], "ground_state": {"method": "r²SCAN+rVV10", "program": "dft", "energy_above_hull_meV_per_atom": 0, "magnetic_order": "ferromagnetic", "kind_of_order_is_decided_in_this_method": false}, "notes_on_the_results": {"notes": ["The plasma frequency is 1.64 eV in the ab plane and 1.46 along c, with a root mean square of 1.58.", "The resistivity times λ is 55.9 × 10⁻¹⁶ Ω m² in the ab plane and 63.4 along c, with a harmonic mean of 58.2.", "The mean plasma frequency is 1.23 eV for the majority spin and 1.00 eV for the minority spin, which add in squares. In these sums the two spins have 0.06 and 0.26 states per eV and atom, with root-mean-square velocities of 4.74 and 1.80 × 10⁵ m/s. With one relaxation time, the current's spin polarisation is 20%, in favour of the majority spin.", "The remaining notes are on the crystal's structure and ground state.", "The magnetic order is undecided, since the lowest states are too close to rank with confidence.", "The gap depends on the order: in r²SCAN+rVV10 and on the same k-points, another state, with opposed spins and no net moment, has a gap of 0.22 eV."]}, "run_times": {"this_property": ["r²SCAN+rVV10 single point with band energies, 5 runs (6 atoms, 768 k-points, spin-polarised): from 14 s (bands at 63 k-points) to 25 s (bands at 350 k-points) on 16 vCPUs (AMD EPYC), summing to 94 s.", "BoltzTraP2, band interpolation and Boltzmann transport, 3 runs (6 atoms, 6 bands): from 4 s (63 irreducible k-points) to 4 s (350 irreducible k-points) on 4 vCPUs (Intel Xeon), summing to 12 s.", "Together these used 26 vCPU-minutes."]}}